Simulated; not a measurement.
{"title": "Co-reactant's ligand exchange, on α-cristobalite SiO₂(101) with 4.9 single silanols per nm²: first MoCl₅ binds at O–H and loses Cl as HCl; and in this step H₂ replaces the grafted group's Cl with H, releasing HCl", "sort": "co-reactant's ligand exchange", "process": "Steps of this sort occur in a co-reactant's half-cycle of atomic layer deposition. These molecules and this surface are one of many combinations that were calculated for comparison, and need not be a working process.", "equation": "O–MoCl₄* + H₂ → O–MoHCl₃* + HCl", "notation": "A star marks what is bound to the surface. The atoms before a grafted atom count the surface's hydrogens that its ligands have taken, and it may be bonded to more.", "surface": "α-cristobalite SiO₂(101) with 4.9 single silanols per nm², carrying the product of O–H* + MoCl₅ → O–MoCl₄* + HCl. Its Mo atom is bonded to one O of the face's own", "molecules": ["MoCl₅, molybdenum pentachloride", "H₂, hydrogen", "HCl, hydrogen chloride"], "series": [{"series": "on α-cristobalite SiO₂(101) with 4.9 single silanols per nm²: first MCl₅ binds at O–H and loses Cl as HCl; and in this step H₂ replaces the grafted group's Cl with H, releasing HCl", "what_changes": "the central atom M", "here": "Mo"}, {"series": "on α-cristobalite SiO₂(101) with 4.9 single silanols per nm²: first a precursor of Mo binds at O–H and loses Cl as HCl; and in this step H₂ replaces the grafted group's Cl with H, releasing HCl", "what_changes": "the rest of the precursor", "here": "MoCl₅"}, {"series": "on α-cristobalite SiO₂(101) with 4.9 single silanols per nm²: first MoCl₅ binds at O–H and loses Cl as HCl; and in this step HY replaces the grafted group's Cl with Y, releasing HCl", "what_changes": "the molecule HY", "here": "H₂"}], "method": {"slab": "The slab was cut from the bulk crystal, with two sheets of tetrahedra. Its lowest layers are held at the bulk's places, and their cut bonds are capped with H. Its top was annealed with the learned potential PET-MAD-S 1.6, and r²SCAN+rVV10 then chose among several forms. The cell has r²SCAN+rVV10's own lattice constants. For this record DFT relaxed all but the 40 held atoms of the slab's 116 (MoSi₃₂H₁₅O₆₄Cl₄), in a periodic cell of 12.86 by 12.86 Å at 99° (1.63 nm²) that is 25 Å high.", "dft": "Plane-wave PAW DFT in our DFT code, with a cutoff of 540 eV (around which the plane waves fade out), the Γ point alone, Gaussian smearing of 0.01 eV and a dipole correction. Each gas is one molecule in a box, at the same cutoff. Structures were converged on r²SCAN+rVV10's own forces, to 0.03 eV/Å unless a doubt says otherwise, by our optimiser, in which a learned potential only chooses the next point. Each energy is then a single point with a search for lower electronic states, magnetic ones included. The values in HSE06-D3(BJ), rev-vdW-DF2 and RPBE are such single points on r²SCAN+rVV10's structures, and not those methods' own minima or saddles. RPBE has no dispersion term, so can put a state that dispersion binds, as it does a large adsorbed molecule, far too high.", "search": "Paths were searched with the potential PET-MAD (PET-MAD-S 1.6, learned from r²SCAN without spin), with D3(BJ) added. From 4 choices of reacting atoms it relaxed 224 poses with the bonds half made, tried to climb from 32 of them to saddles, and drove the bonds from 20 other starts, and found 32 paths, repeats included. A second learned potential made 156 further searches for saddles and relaxed 200 poses of the adsorbed gas. 5 of the lowest paths were then tried in DFT. The record gives one that runs downhill from the gas if there is one, and otherwise the lowest, preferring those without side reactions. Each saddle has a negative curvature in DFT, and was followed down on both sides. A lower path, or another reaction altogether, may exist. Any barrier between the gas and the path's start wasn't searched for in DFT.", "clusters": "A value “on a cluster” is the slab's in HSE06-D3(BJ), plus the named method's less HSE06-D3(BJ)'s on H3Cl4MoO, which is cut from each structure around the reacting atoms, with H on its 1 cut bonds. A gas is its own cluster. Those runs are our DFT code's, all-electron and scalar-relativistic, with the functionals in x2c-TZVPPall with added diffuse functions, and with no counterpoise correction. CCSD(T) is on restricted Hartree–Fock orbitals, with a frozen core and frozen natural orbitals, in x2c-TZVPPall, and MP2 adds the step to x2c-QZVPPall with diffuse functions, without extrapolating. Whatever the cluster leaves out, such as most of a molecule's binding by dispersion, stays the hybrid's. As a test of the cut, the change from r²SCAN+rVV10 to HSE06-D3(BJ) in the reaction energy differs by 0.03 eV between cluster and slab, or 3% of that value.", "zero_point_terms": "They are harmonic, from the vibrations of 8 atoms at and around the reacting bonds, with all the others held. Each is for r²SCAN+rVV10's own states, and needn't suit a method whose value is between others.", "warnings": "The optimiser's points go through the program's interface for dynamics, which can warn of a trajectory's energy whenever the search jumps to an unrelated structure. A real change of electronic state at a given structure shows against its single point, and is then listed as a doubt."}, "known_errors": ["This sort of step missed our check against measurements. Against 4 measured apparent activation energies, of silanes with silica's OH and of water with Al–CH₃, with zero-point terms added, r²SCAN+rVV10 was off by 0.27 eV on average (31% of their mean size), and too low in 2. On the same structures the error was 0.26 eV (30%) in HSE06-D3(BJ), 0.28 eV (33%) in rev-vdW-DF2, 0.48 eV (56%) in RPBE. Of 5 differences over 0.3 eV between those cases, r²SCAN+rVV10 had the right sign in 3, and was off by 0.45 eV (55%) on average. One reference was measured in supercritical CO₂, and one is our slope through two measured rates. No barrier of a metal precursor, or on a nitride, was checked. As a rough test of energies, one molecule's ligand exchanges in r²SCAN+rVV10 released this share of a whole cycle's measured heat, which includes the film's condensation: 72% for Al₂O₃.", "In 97 random steps of this kind, searched with one potential, a second search with twice the tries found a path more than 0.1 eV lower, or one with no barrier, in 16, where barriers averaged 0.9 eV. Three slower ones hadn't ended, and neither search can find a mechanism that wasn't among its routes.", "On our structures, mostly of non-metals, VASP's single points repeated 133 of r²SCAN+rVV10's barriers to 0.008 eV on average (1% of their mean size), and 159 reaction energies to 0.012 eV (1%). A finer k-mesh moved such values by under 0.01 eV on average (under 1%), and by 0.17 eV at most.", "Energies are electronic ones, extrapolated to no smearing, with no zero-point, thermal or entropy terms and no spin–orbit coupling. They hold for this slab and coverage, and the slab's size wasn't varied for this case."], "reacting_bonds": {"site_and_mechanism": "at the grafted Mo, with the molecule's hydrogen going straight to the Cl", "bonds_to_form": ["H118–Cl114", "Mo112–H117"], "bonds_to_break": ["H117–H118"], "bonds_free_to_break_or_stay": ["Mo112–Cl114"]}, "outcome": "One saddle was found on the path. The path's largest rise is from the adsorbed complex to the products apart.", "values": [{"quantity": "barrier", "definition": "The energy of the saddle less that of the adsorbed complex. The path itself starts 0.05 eV above the latter, and no barrier between those two was calculated.", "eV": {"r²SCAN+rVV10": 0.91, "CCSD(T) on a cluster": null, "HSE06-D3(BJ)": 1.01, "rev-vdW-DF2": 0.99, "RPBE": 1.14, "ωB97M-V on a cluster": null}, "agreement": "The slab's 3 methods with dispersion span 0.10 eV, or 11% of r²SCAN+rVV10's value.", "zero_point_term_to_add_eV": {"r²SCAN+rVV10": 0.06}}, {"quantity": "saddle's energy from the gas", "definition": "The energy of the saddle less that of the reactants apart. It's negative where the saddle lies below the gas's level.", "eV": {"r²SCAN+rVV10": 0.84, "CCSD(T) on a cluster": null, "HSE06-D3(BJ)": 0.92, "rev-vdW-DF2": 0.91, "RPBE": 1.17, "ωB97M-V on a cluster": null}, "agreement": "The slab's 3 methods with dispersion agree on the sign, and span 0.08 eV, or 10% of r²SCAN+rVV10's value. RPBE, without dispersion, has the same sign as r²SCAN+rVV10.", "zero_point_term_to_add_eV": {"r²SCAN+rVV10": 0.12}}, {"quantity": "reverse barrier", "definition": "The energy of the saddle less that of the path's end.", "eV": {"r²SCAN+rVV10": 0.28, "CCSD(T) on a cluster": null, "HSE06-D3(BJ)": 0.5, "rev-vdW-DF2": 0.23, "RPBE": 0.28, "ωB97M-V on a cluster": null}, "agreement": "The slab's 3 methods with dispersion span 0.27 eV, or 96% of r²SCAN+rVV10's value.", "zero_point_term_to_add_eV": {"r²SCAN+rVV10": -0.02}}, {"quantity": "largest rise", "definition": "Each method's own largest rise from one state to a later one, between the reactants and the products, among the states that it calculated. In r²SCAN+rVV10 it's from the adsorbed complex to the products apart.", "eV": {"r²SCAN+rVV10": 0.99, "CCSD(T) on a cluster": 0.75, "HSE06-D3(BJ)": 1.01, "rev-vdW-DF2": 1.03, "RPBE": 1.17, "ωB97M-V on a cluster": 0.69}, "agreement": "The slab's 3 methods with dispersion span 0.04 eV, or 4% of r²SCAN+rVV10's value.", "zero_point_term_to_add_eV": {"r²SCAN+rVV10": 0.03}}, {"quantity": "adsorption energy", "definition": "The energy of the adsorbed complex less that of the reactants apart. It's negative where the gas binds, before it reacts. Only places near the reacting sites were searched.", "eV": {"r²SCAN+rVV10": -0.07, "CCSD(T) on a cluster": -0.09, "HSE06-D3(BJ)": -0.09, "rev-vdW-DF2": -0.08, "RPBE": 0.04, "ωB97M-V on a cluster": -0.08}, "agreement": "The slab's 3 methods with dispersion agree on the sign, and span 0.02 eV. RPBE, without dispersion, has the opposite sign to r²SCAN+rVV10.", "zero_point_term_to_add_eV": {"r²SCAN+rVV10": 0.05}}, {"quantity": "reaction energy", "definition": "The energy of the products apart less that of the reactants apart. It's negative where the step releases energy. The surface after was relaxed from this path's end, and may not be in its lowest form.", "eV": {"r²SCAN+rVV10": 0.92, "CCSD(T) on a cluster": 0.66, "HSE06-D3(BJ)": 0.71, "rev-vdW-DF2": 0.95, "RPBE": 0.62, "ωB97M-V on a cluster": 0.6}, "agreement": "The slab's 3 methods with dispersion agree on the sign, and span 0.24 eV, or 26% of r²SCAN+rVV10's value. RPBE, without dispersion, has the same sign as r²SCAN+rVV10.", "zero_point_term_to_add_eV": {"r²SCAN+rVV10": 0.08}}, {"quantity": "reaction energy before anything leaves", "definition": "The energy of the path's end less that of the reactants apart.", "eV": {"r²SCAN+rVV10": 0.56, "CCSD(T) on a cluster": 0.39, "HSE06-D3(BJ)": 0.42, "rev-vdW-DF2": 0.68, "RPBE": 0.89, "ωB97M-V on a cluster": 0.32}, "agreement": "The slab's 3 methods with dispersion agree on the sign, and span 0.26 eV, or 46% of r²SCAN+rVV10's value. RPBE, without dispersion, has the same sign as r²SCAN+rVV10.", "zero_point_term_to_add_eV": {"r²SCAN+rVV10": 0.14}}, {"quantity": "desorption energy of what leaves", "definition": "The energy of the products apart less that of the path's end. It includes the surface's relaxation afterwards, and no barrier to it was searched for.", "eV": {"r²SCAN+rVV10": 0.36, "CCSD(T) on a cluster": 0.27, "HSE06-D3(BJ)": 0.3, "rev-vdW-DF2": 0.27, "RPBE": -0.27, "ωB97M-V on a cluster": 0.29}, "agreement": "The slab's 3 methods with dispersion agree on the sign, and span 0.09 eV, or 25% of r²SCAN+rVV10's value. RPBE, without dispersion, has the opposite sign to r²SCAN+rVV10.", "zero_point_term_to_add_eV": {"r²SCAN+rVV10": -0.06}}], "rate_constants": {"about": "log₁₀ of rates in s⁻¹ over one saddle at one site, by harmonic transition-state theory. Each takes its method's energies, and r²SCAN+rVV10's quantum vibrations of the atoms that the zero-point terms cover, with those under 50 cm⁻¹ raised to that. The spread is that of the methods with dispersion. It isn't the whole error, since tunnelling, other paths, anharmonic motion and the other atoms' entropy are left out. None is given where a barrier is too low for the theory, or from a molecule that the method binds by under 3kT. They haven't been checked against measurements, and aren't rates of growth or etching.", "tables": [{"of": "From the gas over the saddle. It's for a free site and an ideal gas at 1 Torr, and holds while adsorbed molecules mostly desorb again. None is given where they would mostly fill the site.", "rates": [{"celsius": 100, "log10_per_second": {"r²SCAN+rVV10": -8.5, "HSE06-D3(BJ)": -9.5, "rev-vdW-DF2": -9.4, "RPBE": -13.0}, "spread_in_decades": 1.0}, {"celsius": 200, "log10_per_second": {"r²SCAN+rVV10": -6.0, "HSE06-D3(BJ)": -6.8, "rev-vdW-DF2": -6.7, "RPBE": -9.5}, "spread_in_decades": 0.8}, {"celsius": 300, "log10_per_second": {"r²SCAN+rVV10": -4.4, "HSE06-D3(BJ)": -5.0, "rev-vdW-DF2": -5.0, "RPBE": -7.3}, "spread_in_decades": 0.6}, {"celsius": 400, "log10_per_second": {"r²SCAN+rVV10": -3.2, "HSE06-D3(BJ)": -3.8, "rev-vdW-DF2": -3.7, "RPBE": -5.7}, "spread_in_decades": 0.6}]}, {"of": "Backwards from the path's end over the saddle. The molecule can desorb instead, so this doesn't rank gases by how readily they react.", "rates": [{"celsius": 100, "log10_per_second": {"r²SCAN+rVV10": 8.3, "HSE06-D3(BJ)": 5.3, "rev-vdW-DF2": 8.9, "RPBE": null}, "spread_in_decades": 3.6}, {"celsius": 200, "log10_per_second": {"r²SCAN+rVV10": 8.9, "HSE06-D3(BJ)": 6.6, "rev-vdW-DF2": 9.5, "RPBE": null}, "spread_in_decades": 2.9}, {"celsius": 300, "log10_per_second": {"r²SCAN+rVV10": 9.3, "HSE06-D3(BJ)": 7.4, "rev-vdW-DF2": 9.8, "RPBE": null}, "spread_in_decades": 2.4}, {"celsius": 400, "log10_per_second": {"r²SCAN+rVV10": 9.6, "HSE06-D3(BJ)": 8.0, "rev-vdW-DF2": 10.0, "RPBE": null}, "spread_in_decades": 2.0}]}]}, "notes": ["A separate search over sites and conformers found no product of this equation alone that lies more than 0.05 eV below this path's.", "CCSD(T) on a cluster gave no energy for the saddle. The program warned that its cluster's electronic state or energy is doubtful.", "HSE06-D3(BJ)'s values, and those on a cluster that build on them, are less sure, since the program warned of the saddle (dispersion reference change).", "ωB97M-V on a cluster gave no energy for the saddle. The program warned that its cluster's electronic state or energy is doubtful."], "states": {"about": "All of these are r²SCAN+rVV10's, unless a key names another method. An atom's number is its place in the cell, and a bonded neighbour is any atom within about 1.3 times the sum of the covalent radii, which at a saddle can be a mere contact. Energies count from the surface before the step, with any arriving gas far away. An imaginary wavenumber is from DFT's curvature along a direction that the optimiser's model gave, so its size is a lower limit. Stiff vibrations are the harmonic ones above 1300 cm⁻¹, of the atoms around the reacting bonds alone. Atoms' moments are Hirshfeld's. A slab's gap and edges are those of the whole thin slab at its k-points, surface states and underside included, so they aren't the material's own. Where a molecule has no bound empty level, its LUMO is a state of its box. The dipole is the whole cell's, and is positive where its positive end is on top.", "in_order": [{"state": "the surface before the step", "is": "a minimum", "lengths_Å": {"Mo112–Cl114": 2.29}, "bonded_neighbours_Å": {"Mo112": "O98 1.79, Cl115 2.25, Cl116 2.25, Cl114 2.29, Cl113 2.39", "Cl114": "Mo112 2.29"}, "bader_charges_e": {"Mo112": 2.23, "Cl114": -0.43}, "moments_muB": {"cell": 1.0, "Mo112": 0.78}, "gap_eV": {"r²SCAN+rVV10": 0.9, "HSE06-D3(BJ)": 2.12}, "band_edges_from_the_vacuum_eV": {"r²SCAN+rVV10": {"highest_filled": -6.77, "lowest_empty": -5.87}, "HSE06-D3(BJ)": {"highest_filled": -7.68, "lowest_empty": -5.55}}, "dipole_e_Å": -0.21}, {"state": "the arriving gas", "is": "a molecule of H₂", "lengths_Å": {"H117–H118": 0.74}, "stiff_vibrations_per_cm": [4432], "bonded_neighbours_Å": {"H117": "H118 0.74", "H118": "H117 0.74"}, "bader_charges_e": {"H117": 0.0, "H118": 0.0}, "homo_lumo_gap_eV": {"r²SCAN+rVV10": 10.91, "HSE06-D3(BJ)": 11.49}}, {"state": "the adsorbed complex", "is": "a minimum off the path, the lowest that was found with the gas whole, which may lie at another site", "energy_eV": -0.07, "lengths_Å": {"H117–H118": 0.74, "H118–Si83": 3.33, "H117–O85": 2.95}, "stiff_vibrations_per_cm": [4397], "bonded_neighbours_Å": {"Si83": "O107 1.61, O87 1.62, O77 1.62, O59 1.63", "O85": "Si81 1.62, Si61 1.62", "H117": "H118 0.74", "H118": "H117 0.74"}, "bader_charges_e": {"Si83": 3.35, "O85": -1.68, "H117": 0.0, "H118": 0.0, "sum over the atoms from the gas": 0.0}, "moments_muB": {"cell": 1.0, "Mo112": 0.78}, "gap_eV": {"r²SCAN+rVV10": 0.9, "HSE06-D3(BJ)": 2.12}, "dipole_e_Å": -0.21}, {"state": "the path's start", "is": "a minimum", "energy_eV": -0.03, "lengths_Å": {"H118–Cl114": 5.29, "Mo112–H117": 3.95, "H117–H118": 0.74, "Mo112–Cl114": 2.29}}, {"state": "the saddle", "is": "a saddle", "energy_eV": 0.84, "lengths_Å": {"H118–Cl114": 1.58, "Mo112–H117": 1.83, "H117–H118": 0.95, "Mo112–Cl114": 2.61}, "angles_deg": {"H117–H118–Cl114": 157, "Mo112–Cl114–H118": 51, "H118–H117–Mo112": 87, "Cl114–Mo112–H117": 65}, "imaginary_wavenumber_per_cm": 277, "stiff_vibrations_per_cm": [1597, 1964], "bonded_neighbours_Å": {"Mo112": "O98 1.80, H117 1.83, H118 2.02, Cl116 2.28, Cl115 2.29, Cl113 2.33, Cl114 2.61", "Cl114": "H118 1.58, Mo112 2.61", "H117": "H118 0.95, Mo112 1.83", "H118": "H117 0.95, Cl114 1.58, Mo112 2.02"}, "bader_charges_e": {"Mo112": 2.18, "Cl114": -0.43, "H117": -0.23, "H118": 0.28}, "moments_muB": {"cell": 1.0, "Mo112": 0.8}, "gap_eV": {"r²SCAN+rVV10": 1.48, "HSE06-D3(BJ)": 2.72}, "dipole_e_Å": -0.01}, {"state": "the path's end", "is": "a minimum", "energy_eV": 0.56, "lengths_Å": {"H118–Cl114": 1.29, "Mo112–H117": 1.66, "H117–H118": 2.82, "Mo112–Cl114": 2.96}, "stiff_vibrations_per_cm": [2006, 2873], "bonded_neighbours_Å": {"Mo112": "H117 1.66, O98 1.82, Cl116 2.29, Cl113 2.30, Cl115 2.30, Cl114 2.96", "Cl114": "H118 1.29, Mo112 2.96", "H117": "Mo112 1.66", "H118": "Cl114 1.29"}, "bader_charges_e": {"Mo112": 2.07, "Cl114": -0.26, "H117": -0.19, "H118": 0.34}, "moments_muB": {"cell": 1.0, "Mo112": 0.8}, "gap_eV": {"r²SCAN+rVV10": 1.48, "HSE06-D3(BJ)": 2.72}, "dipole_e_Å": -0.14}, {"state": "the surface after the step", "is": "a minimum", "lengths_Å": {"Mo112–H117": 1.66}, "stiff_vibrations_per_cm": [2005], "bonded_neighbours_Å": {"Mo112": "H117 1.66, O98 1.79, Cl115 2.28, Cl116 2.28, Cl113 2.32", "H117": "Mo112 1.66"}, "bader_charges_e": {"Mo112": 2.07, "H117": -0.18}, "moments_muB": {"cell": 1.0, "Mo112": 0.8}, "gap_eV": {"r²SCAN+rVV10": 1.52, "HSE06-D3(BJ)": 2.77}, "band_edges_from_the_vacuum_eV": {"r²SCAN+rVV10": {"highest_filled": -6.47, "lowest_empty": -4.95}, "HSE06-D3(BJ)": {"highest_filled": -7.34, "lowest_empty": -4.57}}, "dipole_e_Å": -0.22}, {"state": "the leaving gas", "is": "a molecule of HCl", "lengths_Å": {"H118–Cl114": 1.28}, "stiff_vibrations_per_cm": [2971], "bonded_neighbours_Å": {"Cl114": "H118 1.28", "H118": "Cl114 1.28"}, "bader_charges_e": {"Cl114": -0.29, "H118": 0.29}, "homo_lumo_gap_eV": {"r²SCAN+rVV10": 7.77, "HSE06-D3(BJ)": 8.29}}]}, "structures": {"about": "Positions in Å of the reacting groups and the atoms that hold them, with the vacuum along +z. The slab is periodic in its plane, so two bonded atoms may be printed a cell apart. The minima and saddles are r²SCAN+rVV10's.", "the path's start": "O98 1.31 11.22 13.78; Mo112 1.12 11.04 15.55; Cl113 2.69 12.78 16.01; Cl114 -0.41 9.35 15.38; Cl115 2.51 9.66 16.65; Cl116 -0.42 12.31 16.59; H117 2.20 12.05 19.22; H118 1.73 11.66 19.64", "the saddle": "O98 1.32 11.16 13.84; Mo112 1.26 11.09 15.64; Cl113 2.72 12.85 16.10; Cl114 -0.34 9.12 15.05; Cl115 2.93 9.68 16.30; Cl116 -0.45 12.44 16.32; H117 0.56 10.21 17.09; H118 0.10 9.66 16.47", "the path's end": "O98 1.28 11.16 13.83; Mo112 1.32 11.18 15.66; Cl113 2.76 12.88 16.23; Cl114 -0.47 8.92 15.02; Cl115 2.91 9.61 16.19; Cl116 -0.50 12.42 16.28; H117 0.61 10.27 16.85; H118 0.50 8.07 15.09"}, "run_times": ["search for the lowest product with the learned potential PET-MAD and D3(BJ), 2 runs (118 atoms): 482 to 513 s each on 16 vCPUs (AMD EPYC).", "first guesses at the step's saddles with the learned potential PET-MAD and D3(BJ), 2 runs (118 atoms): 230 to 398 s each on 16 vCPUs (AMD EPYC, Intel Xeon).", "relaxations with a learned potential, and not DFT, 3 runs (116 to 118 atoms): 20 to 39 s each on one shared H100.", "checks of the proposed structures with the learned potential PET-MAD and D3(BJ), 3 runs (118 atoms): 42 to 178 s each on 8 vCPUs (AMD EPYC, Intel Xeon).", "r²SCAN+rVV10 relaxation in our DFT code, with the learned potential PET-MAD choosing the steps, 15 runs (112 to 118 atoms): 25 to 587 s each on 16 vCPUs (AMD EPYC, Intel Xeon).", "r²SCAN+rVV10 single point in our DFT code, with a search for lower electronic states, 18 runs (112 to 118 atoms): 40 to 599 s each on 16 vCPUs (AMD EPYC, AMD EPYC 9755, Intel Xeon).", "r²SCAN+rVV10 relaxation of a molecule in our DFT code, with the learned potential PET-MAD choosing the steps, 3 runs (2 to 6 atoms): 12 to 64 s each on 8 vCPUs (AMD EPYC, Intel Xeon).", "r²SCAN+rVV10 single point of a molecule in our DFT code, with a search for lower electronic states, 3 runs (2 to 6 atoms): 14 to 55 s each on 8 vCPUs (AMD EPYC, AMD EPYC 9755).", "search for the step's paths with the learned potential PET-MAD and D3(BJ) (118 atoms): 2,401 s on 16 vCPUs (Intel Xeon).", "searches for saddles and their ends with a learned potential, and not DFT, 3 runs (118 atoms): 35 to 61 s each on one shared H100.", "turning groups about their bonds, with no energies: 2 s on 4 vCPUs (Intel Xeon).", "r²SCAN+rVV10 search for saddles and their ends in our DFT code, with the learned potential PET-MAD choosing the steps (118 atoms): 7,062 s on 16 vCPUs (AMD EPYC).", "rev-vdW-DF2 single point of a molecule in our DFT code, with a search for lower electronic states, 2 runs (2 atoms): 13 to 31 s each on 8 vCPUs (AMD EPYC, AMD EPYC 9755).", "RPBE single point of a molecule in our DFT code, with a search for lower electronic states, 2 runs (2 atoms): 9 to 39 s each on 8 vCPUs (AMD EPYC, Intel Xeon).", "HSE06-D3(BJ) single point of a molecule in our DFT code, with a search for lower electronic states, 2 runs (2 atoms): 14 to 44 s each on 8 vCPUs (AMD EPYC, Intel Xeon).", "rev-vdW-DF2 single point in our DFT code, with a search for lower electronic states (116 atoms): 112 s on 16 vCPUs (AMD EPYC).", "RPBE single point in our DFT code, with a search for lower electronic states (116 atoms): 74 s on 16 vCPUs (AMD EPYC).", "HSE06-D3(BJ) single point in our DFT code, with a search for lower electronic states (116 atoms): 20 s on one H200.", "rev-vdW-DF2 single points on 4 structures in our DFT code, with a search for lower electronic states (118 atoms): 839 s on 16 vCPUs (Intel Xeon).", "RPBE single points on 4 structures in our DFT code, with a search for lower electronic states (118 atoms): 255 s on 16 vCPUs (Intel Xeon).", "HSE06-D3(BJ) single points on 4 structures in our DFT code, with a search for lower electronic states (118 atoms): 1,362 s on 16 vCPUs (Intel Xeon).", "r²SCAN+rVV10 force constants by finite differences in our DFT code, 5 runs (116 to 118 atoms): 728 to 886 s each on 16 vCPUs (AMD EPYC, Intel Xeon).", "r²SCAN+rVV10 force constants by finite differences in our DFT code, 2 runs (2 atoms): 28 to 86 s each on 8 vCPUs (AMD EPYC, Intel Xeon).", "single points of a molecule or a capped cluster in HSE06-D3(BJ), ωB97M-V, r²SCAN+rVV10, in a triple-zeta basis, in our DFT code, 7 runs (2 to 9 atoms): 5 to 83 s each on 8 vCPUs (AMD EPYC, Intel Xeon).", "CCSD(T) of a molecule or a capped cluster in a triple-zeta basis, with MP2 in a quadruple-zeta one, in our DFT code, 5 runs (7 to 9 atoms): 285 to 622 s each on 16 vCPUs (AMD EPYC, AMD EPYC 9755, AMD EPYC 9R45, Intel Xeon).", "CCSD(T) of a molecule or a capped cluster in a triple-zeta basis, with MP2 in a quadruple-zeta one, in our DFT code, 2 runs (2 atoms): 5 to 6 s each on 8 vCPUs (AMD EPYC, AMD EPYC 9755)."]}